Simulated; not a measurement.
{"formula": "CaCuAgIn", "space_group": "F-43m", "property": "Bader charges", "method": {"name": "r²SCAN, with Bader's analysis of the density", "program": "our DFT code", "known_error": "In our tests on over 100 crystals, our DFT code's and VASP's mean charges of an element differed by 0.01 e in the median, and by about 0.3 e at most, in perchlorates, where our DFT code's match a calculation with all the electrons."}, "notes": ["A Bader charge is not an oxidation state: in a salt it's usually smaller, and in an alloy it also counts how the atoms share the space.", "Our own script averages the atoms' charges, and gives any maximum of the density on a bond between two like atoms of a non-metal or metalloid to those atoms.", "Electrons between the atoms, as in an electride, count as an atom's unless the density has a maximum there."], "structure": {"cell": {"a": 6.836}, "sites": [["Ca", "4a", 0, 0, 0], ["Cu", "4c", 0.25, 0.25, 0.25], ["Ag", "4d", 0.75, 0.75, 0.75], ["In", "4b", 0.5, 0.5, 0.5]], "relaxed_in": "r²SCAN", "starting_structure": "a calculated one from the Alexandria database"}, "values": {"mean_charges_e": {"Ca": 1.34, "Cu": -0.53, "Ag": -0.66, "In": -0.15}, "mean_basin_volumes_Å3": {"Ca": 12.9, "Cu": 19.8, "Ag": 23.3, "In": 23.8}}, "ground_state": {"method": "r²SCAN", "program": "our DFT code", "energy_above_hull_meV_per_atom": 133, "magnetic_order": "none"}, "run_times": {"this_property": ["Our DFT code, r²SCAN single point with Bader charges (4 atoms, 14×14×14 k-mesh): 18 s on 4 vCPUs (Intel Xeon)."]}}